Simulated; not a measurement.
{"material": "amorphous SiO₂/largely crystalline HfO₂ with an oxide layer of 50% B and 50% Ba, at 10.9×10¹⁴ cations/cm²", "family": "thinner and thicker dipole layers between amorphous silica and largely crystalline hafnia", "design": {"dopant": "B", "codopant": "Ba", "share": 50, "cations": 12}, "added_cations_1e14_per_cm2": {"B": 5.44, "Ba": 5.44}, "method": "Learned potentials made this structure. NEP89 quenched the two films, and PET-MAD relaxed them, and then, with every mass set to 25 u, melted the middle of the stack at 5000 K, held it at 3200 K for 4.5 ps, cooled it to 1400 K in 9 ps and then to 100 K, and relaxed it. r²SCAN at 500 eV (PAW, Γ point, dipole correction) then relaxed it for up to 12 steps, towards 0.12 eV/Å. Atoms tagged 0 stayed where the potentials put them, and those tagged 2 moved as one body. The undoped stacks' and crystalline oxides' values were calculated beforehand in the DFT code, with the same PAW files. A threshold shift is the vacuum step of a blank, which is the same stack with a layer of HfO₂, less this stack's. The blank's layer has as many cations as this one. What HSE06 adds to the blank is taken from a blank with eight. No cell was tested for whether bonds still join the silica to the hafnia.", "check_against_measurements": "At this dose the method failed its check. With La, Al and Y, mean shifts from the blank were 0.37 V off, where predicting no shift gives 0.29, though the three came out in the measured order. From the stack with no layer, which wasn't the check's zero, they were 0.20 V off. The measured values were interpolated or scaled from other doses, and the other elements and quantities are unchecked at this one. No measured shift was compared for B. No measured shift was compared for Ba.", "limits": "There is no silicon channel, gate metal or fixed charge, and the layer was put at the interface by hand. The potentials have no explicit long-range electrostatics. PET-MAD's energies favour large dipoles more than r²SCAN's do, so it probably exaggerates differences between layers. The slab's free faces can set its gap. The melt's height is fixed by an assumed volume for each oxide, which the added thickness mostly repeats.", "note": "This is one small glass. Its step scatters from glass to glass by 0.6 to 1.2 V, depending on the layer, so only the mean of many is a prediction. A state's shares are as the DFT code divides it among the atoms, and another division would give other shares.", "zero_of_the_shifts": "The blank only adds HfO₂ to HfO₂, which should shift nothing, yet its vacuum step lies 0.41 ± 0.05 V from that of the stack with no layer, for an unknown cause. So the zero of these shifts is unsure by about that much, and those from the blank were mostly more negative than the measured ones.", "threshold_shift_of_all_cells_V": {"mean": -1.171, "standard_error": 0.091, "cells": 126, "mean_from_the_stack_with_no_layer": -0.758}, "r2SCAN": {"vacuum_step_hafnia_less_silica_eV": 0.519, "slab_gap_eV": 2.071, "highest_filled_state_shares": {"O": 0.95, "Si": 0.02, "Hf": 0.0, "B": 0.0, "Ba": 0.02}, "lowest_empty_state_shares": {"O": 0.52, "Si": 0.48, "Hf": 0.0, "B": 0.0, "Ba": 0.0}, "threshold_shift_V": -2.274, "largest_force_left_eV_per_angstrom": 0.111, "dopants": {"B": {"effective_coordination_number": 3.22, "oxygen_bond_angstrom": 1.4, "share_of_its_oxygens_on_Si": 0.33, "share_of_its_oxygens_on_Hf": 0.5}, "Ba": {"effective_coordination_number": 5.42, "oxygen_bond_angstrom": 2.694, "share_of_its_oxygens_on_Si": 0.39, "share_of_its_oxygens_on_Hf": 0.54}}, "Si_O_Si_bridges": 41, "oxygens_on_one_Si": 13, "O_O_bonds": 0}, "structure_from_the_learned_potentials": {"cell_angstrom": [10.5, 10.5, 31.0], "elements": "O Si O Si O O O O O O Si O Si O O O O Si O Si O O O Si O O Si O O O O Si Si Si O O Si O Si O O O O O O O Si Si Si O Si O Si Si O Si O O O O Si O Si Si O O O O O O Si O O Hf O O Hf Hf Hf Hf O Hf O O Hf O Hf Hf Hf Hf O Hf O O O Hf O O Hf Hf O O O O O O O O O O O Hf Hf O O O O O Hf O Hf Hf O Hf Hf O O O Hf O O O O O O O Hf O O O O O O O O B O O O O B O O B O Ba O Ba O B O Ba Ba B Ba O O B Ba O O", "tags": "011100111010010010100100011001100000111000110001110100000111101111111011211212222112122221111221122112222122121211212221211211122221121111121211111111111111111111111111111", "positions_angstrom": [[3.092, 1.121, 7.847], [10.13, 7.778, 12.014], [6.373, 6.91, 11.109], [4.876, 0.115, 12.089], [2.183, 6.984, 6.056], [3.866, 6.94, 8.097], [1.855, 2.264, 9.803], [0.04, 6.701, 10.857], [3.359, 9.947, 12.057], [9.058, 6.115, 8.765], [1.824, 10.069, 11.398], [5.565, 9.463, 7.689], [1.804, 0.98, 8.812], [0.103, 4.387, 9.402], [3.583, 2.873, 6.033], [0.832, 9.074, 6.694], [9.837, 2.21, 10.476], [8.568, 6.41, 7.255], [1.932, 10.148, 9.773], [7.041, 9.083, 8.25], [3.903, 4.361, 8.33], [10.204, 7.15, 13.478], [1.005, 6.893, 8.368], [4.42, 4.039, 6.816], [9.868, 6.897, 6.365], [5.127, 0.77, 13.591], [4.996, 2.956, 11.608], [9.535, 0.22, 5.686], [8.294, 2.97, 8.316], [1.156, 0.942, 11.921], [5.998, 9.426, 12.017], [8.001, 0.454, 6.219], [0.483, 0.132, 6.421], [3.167, 1.306, 6.242], [6.786, 10.088, 5.481], [8.024, 4.979, 6.632], [5.306, 5.785, 11.615], [8.579, 8.334, 11.818], [2.308, 3.578, 13.246], [7.524, 7.674, 7.497], [7.779, 2.079, 6.04], [0.487, 0.898, 7.868], [7.133, 9.019, 9.811], [2.133, 2.295, 14.212], [7.997, 10.326, 7.748], [5.934, 3.531, 7.022], [3.774, 6.914, 6.452], [9.119, 3.516, 9.701], [0.838, 2.3, 11.076], [0.85, 8.886, 11.914], [7.532, 3.424, 6.964], [5.078, 5.724, 13.13], [3.947, 5.738, 9.203], [5.308, 9.598, 6.092], [4.627, 8.132, 5.74], [0.841, 7.464, 6.844], [4.285, 0.281, 5.674], [8.265, 4.211, 10.807], [4.96, 1.392, 11.034], [9.14, 1.217, 14.468], [9.984, 0.698, 15.701], [4.343, 5.45, 5.988], [0.012, 6.017, 9.399], [7.045, 8.382, 11.273], [1.03, 3.516, 12.159], [0.001, 5.458, 15.429], [2.408, 4.899, 14.125], [3.874, 6.207, 10.682], [9.163, 0.693, 17.077], [1.712, 0.873, 5.61], [9.438, 6.496, 14.804], [6.114, 2.829, 12.787], [3.717, 3.082, 23.512], [9.354, 6.683, 21.461], [0.918, 1.426, 16.043], [8.917, 8.328, 25.467], [1.911, 5.447, 16.062], [10.214, 3.077, 25.095], [2.303, 8.329, 23.994], [4.966, 3.077, 25.096], [6.438, 10.077, 23.704], [4.384, 4.844, 18.609], [4.572, 9.507, 17.211], [8.966, 6.576, 23.509], [8.965, 10.118, 21.462], [8.917, 1.33, 25.466], [10.214, 6.576, 25.094], [10.215, 10.076, 25.096], [7.551, 1.327, 23.991], [1.361, 4.842, 20.102], [10.402, 8.622, 21.536], [3.817, 2.87, 21.347], [3.551, 3.257, 12.238], [8.966, 10.076, 23.509], [3.668, 8.33, 25.47], [7.12, 4.783, 19.998], [3.322, 1.461, 16.173], [3.668, 4.834, 25.471], [2.302, 4.83, 23.995], [3.937, 6.761, 21.383], [3.153, 6.442, 19.518], [0.858, 4.827, 25.517], [3.668, 1.33, 25.469], [8.918, 4.829, 25.468], [1.189, 6.579, 23.706], [4.733, 8.565, 20.971], [8.968, 3.078, 23.508], [6.111, 8.326, 25.515], [7.908, 10.346, 19.813], [6.439, 3.077, 23.706], [2.513, 1.363, 21.777], [4.965, 10.076, 25.096], [3.437, 10.098, 21.052], [7.897, 8.258, 21.851], [6.11, 1.327, 25.518], [2.338, 3.36, 16.461], [1.188, 3.078, 23.708], [1.189, 10.079, 23.707], [7.552, 4.827, 23.991], [7.715, 1.35, 21.919], [2.301, 1.329, 23.995], [1.546, 7.526, 18.366], [2.311, 8.234, 21.878], [7.551, 8.328, 23.992], [6.624, 1.458, 20.147], [2.77, 4.847, 21.817], [3.502, 0.116, 19.088], [3.717, 10.078, 23.511], [4.965, 6.576, 25.095], [6.438, 6.577, 23.704], [3.717, 6.58, 23.511], [8.061, 2.965, 19.83], [9.154, 7.72, 15.885], [0.86, 8.328, 25.519], [5.516, 3.318, 20.211], [0.241, 3.274, 19.788], [9.452, 3.016, 21.359], [2.96, 3.58, 19.64], [10.435, 4.878, 21.64], [0.86, 1.327, 25.519], [6.158, 2.394, 15.06], [6.11, 4.826, 25.517], [2.017, 7.471, 16.414], [4.951, 1.049, 21.234], [3.79, 5.601, 16.908], [3.558, 2.67, 16.799], [6.284, 5.288, 18.194], [5.422, 4.308, 10.774], [1.674, 9.097, 19.877], [0.758, 6.921, 20.346], [2.049, 2.124, 15.605], [7.883, 4.817, 21.89], [5.762, 0.572, 18.514], [1.146, 8.269, 20.94], [4.594, 3.122, 17.456], [5.886, 5.021, 15.423], [10.428, 8.57, 17.726], [0.701, 1.007, 18.773], [8.406, 6.338, 19.772], [5.786, 2.005, 13.871], [8.104, 5.744, 14.397], [6.641, 8.173, 19.234], [6.876, 0.289, 16.154], [10.063, 8.618, 16.414], [2.817, 9.586, 15.248], [5.471, 5.848, 20.632], [0.054, 9.599, 15.546], [4.566, 10.412, 18.227], [8.832, 3.493, 13.2], [1.142, 5.571, 18.102], [10.225, 1.15, 21.265]]}, "structure_after_r2SCAN": {"cell_angstrom": [10.5, 10.5, 31.0], "elements": "O Si O Si O O O O O O Si O Si O O O O Si O Si O O O Si O O Si O O O O Si Si Si O O Si O Si O O O O O O O Si Si Si O Si O Si Si O Si O O O O Si O Si Si O O O O O O Si O O Hf O O Hf Hf Hf Hf O Hf O O Hf O Hf Hf Hf Hf O Hf O O O Hf O O Hf Hf O O O O O O O O O O O Hf Hf O O O O O Hf O Hf Hf O Hf Hf O O O Hf O O O O O O O Hf O O O O O O O O B O O O O B O O B O Ba O Ba O B O Ba Ba B Ba O O B Ba O O", "tags": "011100111010010010100100011001100000111000110001110100000111101111111011211212222112122221111221122112222122121211212221211211122221121111121211111111111111111111111111111", "positions_angstrom": [[3.092, 1.121, 7.847], [10.07, 7.691, 12.034], [6.396, 6.719, 11.12], [4.827, -0.075, 12.166], [2.183, 6.984, 6.056], [3.866, 6.94, 8.097], [1.884, 2.268, 9.78], [0.054, 6.679, 10.844], [3.275, 9.839, 12.08], [9.058, 6.115, 8.765], [1.758, 10.013, 11.403], [5.565, 9.463, 7.689], [1.804, 0.98, 8.812], [0.089, 4.37, 9.367], [3.583, 2.873, 6.033], [0.832, 9.074, 6.694], [9.858, 2.165, 10.407], [8.568, 6.41, 7.255], [1.894, 10.134, 9.769], [7.041, 9.083, 8.25], [3.903, 4.361, 8.33], [10.06, 6.96, 13.454], [1.005, 6.893, 8.368], [4.42, 4.039, 6.816], [9.868, 6.897, 6.365], [5.148, 0.465, 13.689], [4.93, 2.767, 11.867], [9.535, 0.22, 5.686], [8.294, 2.97, 8.316], [1.123, 0.919, 11.872], [5.897, 9.209, 11.978], [8.001, 0.454, 6.219], [0.483, 0.132, 6.421], [3.167, 1.306, 6.242], [6.786, 10.088, 5.481], [8.024, 4.979, 6.632], [5.301, 5.654, 11.725], [8.537, 8.247, 11.786], [2.135, 3.448, 13.314], [7.524, 7.674, 7.497], [7.779, 2.079, 6.04], [0.487, 0.898, 7.868], [7.088, 8.906, 9.8], [1.449, 2.271, 14.187], [7.997, 10.326, 7.748], [5.934, 3.531, 7.022], [3.774, 6.914, 6.452], [9.118, 3.492, 9.708], [0.845, 2.289, 11.033], [0.768, 8.847, 11.964], [7.532, 3.424, 6.964], [4.973, 5.761, 13.221], [3.947, 5.738, 9.203], [5.308, 9.598, 6.092], [4.627, 8.132, 5.74], [0.841, 7.464, 6.844], [4.285, 0.281, 5.674], [8.26, 4.138, 10.834], [4.955, 1.251, 11.187], [8.994, 0.787, 14.385], [9.786, 0.25, 15.639], [4.343, 5.45, 5.988], [0.01, 5.998, 9.397], [7.001, 8.223, 11.255], [1.042, 3.544, 12.049], [-0.198, 5.004, 15.16], [2.4, 4.702, 14.241], [3.934, 6.109, 10.698], [9.016, 0.43, 17.03], [1.712, 0.873, 5.61], [9.239, 6.111, 14.648], [6.023, 2.635, 13.068], [3.327, 2.686, 23.528], [8.974, 6.288, 21.486], [0.853, 0.748, 15.886], [8.527, 7.933, 25.482], [1.598, 5.048, 16.138], [9.824, 2.682, 25.111], [1.913, 7.934, 24.01], [4.576, 2.682, 25.112], [6.048, 9.682, 23.72], [4.004, 4.395, 18.632], [4.133, 9.223, 17.179], [8.576, 6.181, 23.525], [8.593, 9.737, 21.473], [8.527, 0.935, 25.482], [9.824, 6.181, 25.11], [9.825, 9.681, 25.111], [7.161, 0.932, 24.007], [0.967, 4.448, 20.127], [10.019, 8.239, 21.542], [3.42, 2.471, 21.374], [3.476, 2.935, 12.527], [8.576, 9.681, 23.525], [3.278, 7.935, 25.486], [6.735, 4.389, 20.017], [3.147, 1.312, 15.705], [3.278, 4.439, 25.486], [1.912, 4.435, 24.011], [3.534, 6.344, 21.401], [2.763, 6.003, 19.522], [0.468, 4.432, 25.533], [3.278, 0.935, 25.485], [8.528, 4.434, 25.483], [0.799, 6.184, 23.722], [4.318, 8.163, 20.985], [8.578, 2.682, 23.524], [5.721, 7.931, 25.53], [7.536, 9.966, 19.81], [6.049, 2.682, 23.722], [2.116, 0.972, 21.783], [4.575, 9.681, 25.112], [3.048, 9.704, 21.093], [7.514, 7.866, 21.846], [5.72, 0.932, 25.533], [1.9, 2.889, 16.545], [0.798, 2.682, 23.723], [0.799, 9.684, 23.722], [7.162, 4.432, 24.007], [7.327, 0.95, 21.932], [1.911, 0.933, 24.011], [1.15, 7.135, 18.407], [1.913, 7.827, 21.889], [7.161, 7.933, 24.007], [6.236, 1.069, 20.19], [2.389, 4.453, 21.828], [3.101, -0.231, 19.108], [3.327, 9.683, 23.527], [4.575, 6.181, 25.111], [6.048, 6.182, 23.72], [3.327, 6.185, 23.526], [7.66, 2.569, 19.845], [8.907, 7.164, 15.874], [0.47, 7.932, 25.534], [5.114, 2.926, 20.227], [-0.183, 2.916, 19.784], [9.06, 2.632, 21.374], [2.554, 3.161, 19.666], [10.066, 4.484, 21.681], [0.47, 0.931, 25.535], [6.137, 1.995, 15.289], [5.72, 4.431, 25.533], [1.672, 7.063, 16.473], [4.559, 0.65, 21.262], [3.474, 5.147, 16.908], [3.219, 2.307, 16.668], [5.902, 4.87, 18.212], [5.359, 4.11, 11.049], [1.292, 8.697, 19.886], [0.371, 6.523, 20.362], [1.729, 1.78, 15.471], [7.503, 4.415, 21.898], [5.376, 0.161, 18.565], [0.759, 7.874, 20.956], [4.191, 2.676, 17.463], [5.685, 4.67, 15.456], [10.041, 8.153, 17.726], [0.432, 0.709, 18.791], [8.031, 5.936, 19.79], [5.764, 1.687, 14.079], [7.91, 5.388, 14.178], [6.252, 7.779, 19.343], [6.677, -0.15, 16.354], [9.734, 8.136, 16.401], [2.512, 9.151, 15.218], [5.084, 5.456, 20.662], [-0.331, 9.113, 15.519], [4.161, 10.064, 18.248], [8.842, 3.113, 13.259], [0.751, 5.168, 18.101], [9.839, 0.772, 21.257]]}, "run_times": ["melt and quench of 2 cells with the learned potential PET-MAD, 64 runs (171 atoms): 2,115 to 7,243 s each on 4 vCPUs (AMD EPYC, Intel Xeon).", "r²SCAN relaxation, 126 runs (171 atoms): 145 to 894 s each on 16 vCPUs (AMD EPYC, Intel Xeon).", "HSE06 single point, 4 runs (171 atoms): 556 to 896 s each on 16 vCPUs (AMD EPYC, Intel Xeon)."]}